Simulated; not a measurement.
{"material": "amorphous SiO₂/largely crystalline HfO₂ with an oxide layer of 75% Pb and 25% Ta", "family": "dipole layers between amorphous silica and largely crystalline hafnia", "design": {"dopant": "Pb", "codopant": "Ta", "share": 25}, "added_cations_1e14_per_cm2": {"Pb": 5.44, "Ta": 1.81}, "method": "Learned potentials made this structure. NEP89 quenched the two films, and PET-MAD relaxed them, and then, with every mass set to 25 u, melted the middle of the stack at 5000 K, held it at 3200 K for 4.5 ps, cooled it to 1400 K in 9 ps and then to 100 K, and relaxed it. r²SCAN at 500 eV (PAW, Γ point, dipole correction) then relaxed it for up to 12 steps, towards 0.12 eV/Å. Atoms tagged 0 stayed where the potentials put them, and those tagged 2 moved as one body. The undoped stacks' and crystalline oxides' values were calculated beforehand in the DFT code, with the same PAW files. A threshold shift is the vacuum step of a blank, which is the same stack with a layer of HfO₂, less this stack's.", "check_against_measurements": "This method missed its check: for six elements, differences between mean shifts were 0.32 V off, where 0.25 was allowed and predicting no change gives 0.44. That supports a large change's direction, and not its size. The other quantities are unchecked. No measured shift was compared for Pb.", "limits": "There is no silicon channel, gate metal or fixed charge, and the layer was put at the interface by hand. The potentials have no explicit long-range electrostatics. PET-MAD's energies favour large dipoles more than r²SCAN's do, so it probably exaggerates differences between layers. The slab's free faces can set its gap. The melt's height is fixed by an assumed volume for each oxide, which the added thickness mostly repeats.", "note": "This is one small glass. Its step scatters from glass to glass by 0.6 to 1.2 V, depending on the layer, so only the mean of many is a prediction. A state's shares are as the DFT code divides it among the atoms, and another division would give other shares.", "zero_of_the_shifts": "The blank only adds HfO₂ to HfO₂, which should shift nothing, yet its vacuum step lies 0.26 ± 0.05 V from that of the stack with no layer, for an unknown cause. So the zero of these shifts is unsure by about that much, and those from the blank were mostly more negative than the measured ones.", "threshold_shift_of_all_cells_V": {"mean": -0.718, "standard_error": 0.073, "cells": 128, "mean_from_the_stack_with_no_layer": -0.453}, "r2SCAN": {"vacuum_step_hafnia_less_silica_eV": -0.713, "slab_gap_eV": 3.85, "highest_filled_state_shares": {"Si": 0.0, "O": 0.93, "Hf": 0.04, "Pb": 0.02, "Ta": 0.0}, "lowest_empty_state_shares": {"Si": 0.01, "O": 0.38, "Hf": 0.02, "Pb": 0.43, "Ta": 0.16}, "threshold_shift_V": -1.429, "largest_force_left_eV_per_angstrom": 0.102, "dopants": {"Pb": {"effective_coordination_number": 2.88, "oxygen_bond_angstrom": 2.282, "share_of_its_oxygens_on_Si": 0.5, "share_of_its_oxygens_on_Hf": 0.5}, "Ta": {"effective_coordination_number": 4.69, "oxygen_bond_angstrom": 1.921, "share_of_its_oxygens_on_Si": 0.5, "share_of_its_oxygens_on_Hf": 0.5}}, "Si_O_Si_bridges": 40, "oxygens_on_one_Si": 16, "O_O_bonds": 0}, "structure_from_the_learned_potentials": {"cell_angstrom": [10.5, 10.5, 30.0], "elements": "Si Si O O O Si O Si Si O O Si O O Si O O O O O O Si O O Si Si Si Si O O O Si O O O O Si O Si O O O O O Si O O O Si O O Si O Si O O Si O O O Si O Si O O O O O Si O Si O Hf O Hf O O O O O O O O O Hf Hf Hf Hf O O O O O O O Hf Hf Hf O O O O O Hf Hf O O O O Hf O Hf O O O Hf O Hf Hf O Hf O O Hf O O O O Hf Hf Hf O Hf O O O O O Hf O Hf O O O Pb Pb O O O O O O Ta Ta Pb O O O Pb O O Pb Pb", "tags": "1101001110111000010010110100001001100010000000110111110001011111001110111111111111212121212221121122212222212222121221221212122121211121211112221111111111111111111", "positions_angstrom": [[0.451, 3.168, 16.274], [5.718, 7.528, 9.66], [6.332, 1.3, 5.341], [4.375, 2.006, 11.868], [5.314, 8.679, 8.548], [4.929, 1.329, 6.195], [4.736, 0.164, 10.084], [7.916, 3.202, 10.533], [1.344, 8.664, 13.696], [9.841, 3.925, 7.068], [7.936, 4.458, 11.589], [7.31, 0.312, 13.623], [1.226, 3.345, 11.533], [1.359, 10.039, 5.588], [8.41, 9.022, 7.535], [3.289, 8.158, 5.768], [5.456, 6.79, 6.564], [9.245, 2.307, 10.862], [3.045, 9.826, 7.781], [9.927, 9.384, 7.106], [4.477, 6.595, 10.161], [8.284, 3.799, 7.53], [4.189, 10.016, 15.328], [8.397, 6.559, 13.067], [10.483, 0.13, 6.233], [8.831, 5.824, 11.686], [7.74, 1.018, 6.115], [6.879, 6.454, 7.259], [4.402, 2.863, 6.275], [0.426, 1.409, 7.103], [1.066, 0.936, 10.96], [3.821, 6.833, 6.547], [3.861, 0.31, 5.504], [8.92, 0.792, 13.691], [0.047, 1.654, 15.667], [8.003, 7.577, 6.93], [0.567, 2.962, 7.494], [3.082, 6.84, 8.025], [0.34, 2.318, 10.574], [7.867, 2.301, 7.102], [8.279, 9.181, 9.127], [9.19, 0.723, 5.362], [6.716, 6.516, 8.878], [3.444, 5.372, 5.921], [4.472, 10.071, 8.554], [1.948, 3.514, 6.92], [0.914, 10.189, 14.136], [0.216, 7.532, 14.155], [2.856, 9.693, 6.15], [1.813, 3.251, 17.144], [6.585, 2.294, 10.445], [3.412, 5.796, 9.22], [6.546, 8.235, 10.86], [10.042, 0.356, 14.797], [8.104, 3.951, 9.122], [0.556, 2.949, 9.112], [3.469, 4.04, 6.87], [2.594, 8.01, 14.603], [7.447, 10.14, 6.897], [4.556, 7.524, 16.282], [5.542, 1.207, 11.133], [1.771, 8.681, 12.181], [1.413, 4.979, 11.476], [10.416, 5.506, 11.69], [3.98, 4.497, 8.375], [5.157, 0.792, 7.728], [2.095, 5.433, 10.075], [9.144, 9.137, 11.635], [3.454, 8.718, 15.87], [7.414, 4.981, 6.834], [8.165, 8.415, 10.597], [8.702, 6.867, 10.461], [7.686, 6.586, 20.478], [2.326, 5.407, 12.707], [7.51, 1.27, 20.444], [5.778, 5.357, 20.522], [9.304, 0.174, 20.256], [7.415, 7.952, 19.0], [7.732, 5.203, 18.861], [7.068, 0.087, 18.701], [5.814, 2.629, 20.896], [7.545, 2.709, 18.971], [2.343, 9.551, 24.65], [5.854, 7.829, 21.06], [2.341, 2.867, 23.125], [2.226, 3.756, 19.162], [5.84, 8.116, 23.13], [1.962, 5.688, 14.616], [4.091, 6.713, 22.644], [5.83, 0.098, 20.932], [9.342, 9.547, 24.655], [7.59, 9.235, 22.838], [2.34, 1.491, 24.597], [9.211, 2.624, 21.007], [2.327, 5.27, 20.679], [4.093, 0.202, 24.222], [2.53, 8.976, 19.1], [9.299, 3.904, 19.302], [2.341, 6.741, 24.6], [0.591, 9.234, 22.835], [0.594, 6.714, 22.644], [3.765, 4.96, 15.104], [0.591, 3.984, 22.832], [5.841, 2.868, 23.125], [7.592, 0.2, 24.223], [2.339, 4.3, 24.651], [7.589, 6.715, 22.644], [5.754, 4.666, 17.071], [4.09, 1.464, 22.641], [7.592, 5.451, 24.224], [0.594, 1.463, 22.639], [9.341, 2.867, 23.124], [0.464, 2.575, 19.166], [5.842, 4.296, 24.654], [3.798, 5.214, 18.626], [4.091, 5.451, 24.226], [7.592, 1.463, 22.64], [5.807, 9.162, 19.505], [0.592, 5.45, 24.223], [9.342, 6.738, 24.598], [0.447, 1.249, 20.613], [4.092, 3.985, 22.837], [0.537, 5.162, 18.906], [9.341, 8.117, 23.129], [1.996, 0.075, 20.189], [4.094, 9.237, 22.833], [9.341, 1.487, 24.593], [4.121, 2.736, 18.997], [2.342, 8.117, 23.128], [4.107, 1.317, 20.462], [0.592, 0.202, 24.221], [4.207, 7.799, 19.06], [4.014, 6.423, 20.552], [9.37, 5.3, 20.782], [5.841, 9.545, 24.659], [2.43, 9.014, 17.08], [9.342, 4.298, 24.652], [2.403, 7.858, 20.976], [5.919, 3.963, 19.121], [9.355, 7.777, 21.003], [0.559, 6.536, 20.569], [5.842, 1.485, 24.592], [7.592, 3.985, 22.835], [5.838, 6.736, 24.6], [0.12, 6.644, 17.253], [2.512, 1.625, 12.816], [8.141, 6.936, 15.747], [2.374, 2.547, 20.937], [9.424, 9.521, 15.518], [4.186, 10.364, 18.975], [6.607, 1.18, 14.772], [2.224, 6.181, 16.638], [8.695, 7.963, 14.368], [4.14, 5.75, 16.774], [5.194, 1.11, 16.396], [6.558, 0.443, 12.179], [0.696, 4.227, 15.004], [0.782, 7.86, 18.994], [0.635, 9.255, 10.421], [7.326, 9.178, 13.931], [9.599, 3.767, 17.047], [7.747, 4.596, 15.796], [8.982, 9.448, 18.325]]}, "structure_after_r2SCAN": {"cell_angstrom": [10.5, 10.5, 30.0], "elements": "Si Si O O O Si O Si Si O O Si O O Si O O O O O O Si O O Si Si Si Si O O O Si O O O O Si O Si O O O O O Si O O O Si O O Si O Si O O Si O O O Si O Si O O O O O Si O Si O Hf O Hf O O O O O O O O O Hf Hf Hf Hf O O O O O O O Hf Hf Hf O O O O O Hf Hf O O O O Hf O Hf O O O Hf O Hf Hf O Hf O O Hf O O O O Hf Hf Hf O Hf O O O O O Hf O Hf O O O Pb Pb O O O O O O Ta Ta Pb O O O Pb O O Pb Pb", "tags": "1101001110111000010010110100001001100010000000110111110001011111001110111111111111212121212221121122212222212222121221221212122121211121211112221111111111111111111", "positions_angstrom": [[-0.028, 3.128, 16.244], [5.709, 7.521, 9.656], [6.332, 1.3, 5.341], [4.243, 2.069, 11.772], [5.314, 8.679, 8.548], [4.929, 1.329, 6.195], [4.664, 0.166, 10.075], [7.881, 3.184, 10.523], [1.138, 8.64, 13.746], [9.841, 3.925, 7.068], [7.856, 4.447, 11.56], [7.057, 0.236, 13.655], [1.226, 3.311, 11.544], [1.359, 10.039, 5.588], [8.41, 9.022, 7.535], [3.289, 8.158, 5.768], [5.456, 6.79, 6.564], [9.225, 2.314, 10.86], [3.045, 9.826, 7.781], [9.927, 9.384, 7.106], [4.471, 6.593, 10.159], [8.284, 3.799, 7.53], [3.92, 9.95, 15.595], [8.312, 6.529, 12.993], [10.483, 0.13, 6.233], [8.774, 5.797, 11.627], [7.74, 1.018, 6.115], [6.879, 6.454, 7.259], [4.402, 2.863, 6.275], [0.426, 1.409, 7.103], [1.015, 0.912, 10.952], [3.821, 6.833, 6.547], [3.861, 0.31, 5.504], [8.655, 0.713, 13.664], [-0.311, 1.606, 15.642], [8.003, 7.577, 6.93], [0.567, 2.962, 7.494], [3.082, 6.84, 8.025], [0.321, 2.312, 10.571], [7.867, 2.301, 7.102], [8.279, 9.181, 9.127], [9.19, 0.723, 5.362], [6.716, 6.516, 8.878], [3.444, 5.372, 5.921], [4.472, 10.071, 8.554], [1.948, 3.514, 6.92], [0.665, 10.158, 14.16], [0.007, 7.487, 14.169], [2.856, 9.693, 6.15], [1.283, 3.209, 17.175], [6.552, 2.27, 10.454], [3.406, 5.79, 9.225], [6.53, 8.225, 10.856], [9.766, 0.288, 14.78], [8.104, 3.951, 9.122], [0.556, 2.949, 9.112], [3.469, 4.04, 6.87], [2.358, 7.985, 14.666], [7.447, 10.14, 6.897], [4.183, 7.431, 16.443], [5.435, 1.236, 11.116], [1.627, 8.677, 12.248], [1.369, 4.952, 11.485], [10.343, 5.428, 11.589], [3.98, 4.497, 8.375], [5.157, 0.792, 7.728], [2.11, 5.418, 10.113], [9.088, 9.131, 11.645], [3.119, 8.647, 16.012], [7.414, 4.981, 6.834], [8.142, 8.406, 10.587], [8.689, 6.868, 10.42], [7.072, 6.33, 20.503], [2.147, 5.424, 12.786], [6.909, 1.033, 20.438], [5.189, 5.109, 20.575], [8.699, -0.042, 20.174], [6.804, 7.708, 19.031], [7.129, 4.972, 18.89], [6.415, -0.15, 18.63], [5.213, 2.379, 20.906], [6.95, 2.47, 18.967], [1.717, 9.289, 24.667], [5.22, 7.582, 21.074], [1.715, 2.605, 23.142], [1.647, 3.551, 19.192], [5.214, 7.854, 23.147], [1.564, 5.684, 14.652], [3.465, 6.451, 22.661], [5.264, -0.155, 20.94], [8.717, 9.285, 24.672], [6.965, 8.973, 22.854], [1.714, 1.229, 24.614], [8.601, 2.381, 21.008], [1.718, 5.046, 20.688], [3.467, -0.06, 24.239], [1.928, 8.765, 19.126], [8.704, 3.685, 19.3], [1.716, 6.48, 24.617], [-0.034, 8.972, 22.851], [-0.032, 6.452, 22.66], [3.35, 4.938, 15.181], [-0.035, 3.723, 22.849], [5.215, 2.606, 23.142], [6.966, -0.062, 24.24], [1.713, 4.038, 24.668], [6.964, 6.453, 22.661], [5.239, 4.494, 17.119], [3.464, 1.202, 22.658], [6.966, 5.189, 24.24], [-0.032, 1.201, 22.656], [8.716, 2.605, 23.141], [-0.121, 2.374, 19.16], [5.217, 4.034, 24.671], [3.289, 4.962, 18.694], [3.465, 5.189, 24.242], [6.967, 1.201, 22.657], [5.192, 8.91, 19.52], [-0.034, 5.188, 24.239], [8.716, 6.476, 24.614], [-0.162, 1.042, 20.612], [3.466, 3.723, 22.854], [-0.069, 4.981, 18.927], [8.716, 7.855, 23.146], [1.38, -0.14, 20.208], [3.469, 8.975, 22.85], [8.716, 1.225, 24.61], [3.512, 2.481, 19.027], [1.717, 7.856, 23.144], [3.491, 1.076, 20.488], [-0.034, -0.06, 24.238], [3.59, 7.539, 19.069], [3.415, 6.182, 20.582], [8.77, 5.057, 20.794], [5.215, 9.283, 24.676], [1.959, 8.871, 17.116], [8.716, 4.036, 24.669], [1.794, 7.623, 20.986], [5.306, 3.736, 19.157], [8.737, 7.542, 21.015], [-0.062, 6.337, 20.578], [5.217, 1.223, 24.609], [6.966, 3.723, 22.852], [5.213, 6.474, 24.617], [-0.375, 6.433, 17.24], [2.458, 1.556, 12.811], [7.772, 6.87, 15.673], [1.752, 2.311, 20.96], [9.148, 9.443, 15.485], [3.583, 10.121, 19.039], [6.36, 1.03, 14.854], [1.778, 6.103, 16.702], [8.44, 7.896, 14.347], [3.676, 5.658, 16.88], [5.068, 0.974, 16.624], [6.334, 0.439, 12.215], [0.263, 4.225, 15.014], [0.155, 7.696, 19.004], [0.581, 9.234, 10.441], [7.076, 9.087, 13.856], [9.07, 3.644, 16.995], [7.201, 4.528, 15.803], [8.367, 9.18, 18.296]]}, "run_times": ["melt and quench of 2 cells with the learned potential PET-MAD, 64 runs (163 atoms): 2,686 to 6,185 s each on 4 vCPUs (AMD EPYC).", "r²SCAN relaxation, 128 runs (163 atoms): 104 to 767 s each on 16 vCPUs (AMD EPYC, Intel Xeon).", "HSE06 single point, 4 runs (163 atoms): 394 to 766 s each on 16 vCPUs (AMD EPYC, Intel Xeon)."]}